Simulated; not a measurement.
{"material": "amorphous SiO₂/largely crystalline HfO₂ with an oxide layer of 50% La and 50% Na", "family": "dipole layers between amorphous silica and largely crystalline hafnia", "design": {"dopant": "Na", "codopant": "La", "share": 50}, "added_cations_1e14_per_cm2": {"La": 3.63, "Na": 3.63}, "method": "Learned potentials made this structure. NEP89 quenched the two films, and PET-MAD relaxed them, and then, with every mass set to 25 u, melted the middle of the stack at 5000 K, held it at 3200 K for 4.5 ps, cooled it to 1400 K in 9 ps and then to 100 K, and relaxed it. r²SCAN at 500 eV (PAW, Γ point, dipole correction) then relaxed it for up to 12 steps, towards 0.12 eV/Å. Atoms tagged 0 stayed where the potentials put them, and those tagged 2 moved as one body. The undoped stacks' and crystalline oxides' values were calculated beforehand in the DFT code, with the same PAW files. A threshold shift is the vacuum step of a blank, which is the same stack with a layer of HfO₂, less this stack's.", "check_against_measurements": "This method missed its check: for six elements, differences between mean shifts were 0.32 V off, where 0.25 was allowed and predicting no change gives 0.44. That supports a large change's direction, and not its size. The other quantities are unchecked. No measured shift was compared for Na.", "limits": "There is no silicon channel, gate metal or fixed charge, and the layer was put at the interface by hand. The potentials have no explicit long-range electrostatics. PET-MAD's energies favour large dipoles more than r²SCAN's do, so it probably exaggerates differences between layers. The slab's free faces can set its gap. The melt's height is fixed by an assumed volume for each oxide, which the added thickness mostly repeats.", "note": "This is one small glass. Its step scatters from glass to glass by 0.6 to 1.2 V, depending on the layer, so only the mean of many is a prediction. A state's shares are as the DFT code divides it among the atoms, and another division would give other shares.", "zero_of_the_shifts": "The blank only adds HfO₂ to HfO₂, which should shift nothing, yet its vacuum step lies 0.26 ± 0.05 V from that of the stack with no layer, for an unknown cause. So the zero of these shifts is unsure by about that much, and those from the blank were mostly more negative than the measured ones.", "threshold_shift_of_all_cells_V": {"mean": -1.167, "standard_error": 0.083, "cells": 125, "mean_from_the_stack_with_no_layer": -0.897}, "r2SCAN": {"vacuum_step_hafnia_less_silica_eV": -1.537, "slab_gap_eV": 3.615, "highest_filled_state_shares": {"Si": 0.05, "O": 0.93, "Hf": 0.0, "Na": 0.02, "La": 0.0}, "lowest_empty_state_shares": {"Si": 0.0, "O": 0.39, "Hf": 0.61, "Na": 0.0, "La": 0.0}, "threshold_shift_V": 0.29, "largest_force_left_eV_per_angstrom": 0.11, "dopants": {"La": {"effective_coordination_number": 4.83, "oxygen_bond_angstrom": 2.408, "share_of_its_oxygens_on_Si": 0.44, "share_of_its_oxygens_on_Hf": 0.61}, "Na": {"effective_coordination_number": 3.29, "oxygen_bond_angstrom": 2.358, "share_of_its_oxygens_on_Si": 0.75, "share_of_its_oxygens_on_Hf": 0.33}}, "Si_O_Si_bridges": 42, "oxygens_on_one_Si": 12, "O_O_bonds": 0}, "structure_from_the_learned_potentials": {"cell_angstrom": [10.5, 10.5, 29.0], "elements": "Si O O O O O O Si O Si O O Si O Si Si O O O O O O O Si O Si Si Si O Si O O Si O Si O O O Si Si O O O O O O Si Si O O O O O O Si Si O O O O O Si Si O O O O Si O Si O Si Hf O O Hf O O Hf Hf Hf O O Hf O O Hf O O O O O O Hf Hf O O Hf O O O O O O O O Hf O O Hf O O Hf Hf O O Hf O O O O O O Hf O Hf O O O Hf O O O Hf Hf Hf Hf O O O O O Hf Hf Na Na La O La O Na Na O O O O La La O O", "tags": "1110101010101110100110010101011000111110100101100001110011010011010000012111122211122211212122121112111211122212212212112221211112122121212122221111111111111111", "positions_angstrom": [[7.77, 2.326, 10.684], [4.622, 10.052, 10.16], [4.387, 8.044, 16.912], [4.388, 4.452, 6.178], [1.528, 0.115, 14.015], [7.135, 4.186, 6.11], [0.63, 2.883, 12.254], [8.097, 5.47, 6.486], [7.474, 2.168, 12.257], [2.338, 1.19, 5.922], [6.015, 0.951, 14.035], [5.652, 2.505, 7.555], [5.187, 8.543, 9.624], [7.464, 6.337, 10.168], [4.963, 7.709, 15.433], [0.326, 8.301, 8.547], [8.602, 7.986, 11.836], [5.387, 7.601, 8.155], [7.51, 8.94, 7.088], [4.994, 1.926, 11.73], [3.701, 7.327, 14.453], [2.685, 3.723, 7.89], [7.8, 0.941, 7.679], [0.298, 1.901, 11.042], [9.202, 10.196, 5.533], [6.003, 2.174, 12.981], [0.176, 9.542, 5.864], [2.701, 6.052, 14.855], [9.549, 5.746, 5.785], [4.077, 0.951, 10.792], [9.377, 8.189, 9.346], [5.148, 8.707, 5.893], [6.307, 1.23, 8.327], [0.181, 9.492, 7.479], [1.746, 10.259, 12.466], [6.062, 6.508, 15.28], [6.752, 8.734, 10.087], [4.042, 7.654, 10.388], [7.374, 5.075, 9.2], [5.132, 10.328, 6.15], [1.92, 6.285, 11.03], [1.743, 5.409, 5.95], [5.978, 4.854, 8.391], [9.246, 1.749, 10.518], [0.517, 6.892, 7.757], [0.5, 0.324, 11.521], [2.381, 7.749, 10.748], [0.481, 6.482, 6.183], [0.49, 7.967, 5.397], [2.345, 2.781, 5.464], [3.814, 0.568, 5.604], [8.089, 9.642, 14.023], [1.603, 8.521, 9.504], [2.106, 8.741, 12.044], [2.765, 4.144, 6.32], [6.256, 7.944, 6.825], [7.669, 3.827, 10.161], [7.399, 0.399, 16.186], [8.501, 5.274, 8.061], [6.661, 1.441, 9.865], [6.557, 0.323, 5.487], [7.849, 10.387, 6.418], [6.856, 10.277, 14.806], [2.938, 0.718, 11.907], [1.267, 0.123, 5.292], [1.046, 2.39, 9.67], [5.297, 0.058, 7.775], [2.272, 2.344, 8.635], [1.971, 1.234, 7.505], [5.749, 4.013, 7.001], [7.004, 6.656, 6.206], [8.122, 7.828, 10.335], [9.923, 2.159, 23.272], [4.726, 0.176, 19.18], [6.8, 3.916, 19.989], [0.438, 5.611, 19.589], [9.606, 5.495, 17.976], [3.525, 3.908, 23.699], [2.082, 7.407, 22.177], [4.673, 5.656, 23.265], [2.759, 3.915, 17.524], [6.82, 2.3, 17.972], [4.591, 7.562, 19.589], [9.921, 5.658, 23.281], [5.923, 5.657, 21.68], [5.965, 0.406, 23.647], [0.547, 2.301, 19.574], [1.789, 3.918, 19.995], [8.773, 7.41, 23.708], [7.068, 5.736, 18.061], [8.776, 0.415, 23.707], [1.501, 0.417, 19.966], [8.774, 3.907, 23.703], [4.672, 9.154, 23.271], [0.701, 9.052, 19.47], [0.672, 9.152, 21.696], [9.364, 1.954, 18.42], [8.32, 3.827, 18.318], [4.206, 5.255, 18.551], [0.716, 3.91, 23.646], [7.137, 7.388, 20.078], [1.258, 6.635, 15.309], [9.874, 7.423, 19.569], [3.2, 9.155, 21.883], [9.677, 9.661, 18.273], [1.986, 8.899, 17.931], [3.127, 7.111, 18.207], [8.452, 2.16, 21.884], [0.716, 0.409, 23.646], [7.338, 7.409, 22.174], [7.113, 8.974, 18.033], [3.524, 7.407, 23.698], [9.923, 9.158, 23.283], [5.799, 5.79, 19.594], [8.451, 9.161, 21.896], [3.197, 5.657, 21.882], [8.099, 0.407, 18.012], [0.679, 2.158, 21.69], [4.052, 2.658, 18.705], [7.171, 0.403, 19.963], [0.671, 5.662, 21.694], [3.203, 2.156, 21.889], [5.966, 3.914, 23.646], [5.664, 2.052, 19.563], [3.525, 0.405, 23.702], [5.89, 9.091, 19.596], [3.507, 5.41, 16.156], [3.629, 2.662, 16.104], [1.594, 2.207, 17.892], [7.339, 0.41, 22.179], [1.899, 7.339, 20.028], [8.45, 5.66, 21.893], [5.964, 7.403, 23.642], [8.461, 7.365, 18.1], [7.336, 3.91, 22.174], [10.127, 5.351, 15.866], [4.671, 2.157, 23.278], [1.667, 5.693, 17.998], [5.925, 2.163, 21.695], [8.324, 4.072, 16.315], [0.715, 7.409, 23.655], [5.926, 9.153, 21.689], [2.087, 3.906, 22.173], [2.088, 0.406, 22.175], [3.768, 5.267, 11.738], [0.592, 8.792, 15.56], [3.184, 0.624, 17.554], [9.731, 3.938, 19.877], [2.027, 2.713, 14.232], [3.56, 1.875, 9.551], [8.851, 10.258, 12.076], [0.489, 5.265, 12.347], [2.616, 4.934, 13.686], [9.107, 7.344, 16.219], [1.054, 3.914, 15.943], [5.735, 9.07, 14.952], [8.004, 7.279, 13.989], [5.894, 4.201, 15.861], [9.424, 5.537, 14.062], [5.668, 3.553, 13.711]]}, "structure_after_r2SCAN": {"cell_angstrom": [10.5, 10.5, 29.0], "elements": "Si O O O O O O Si O Si O O Si O Si Si O O O O O O O Si O Si Si Si O Si O O Si O Si O O O Si Si O O O O O O Si Si O O O O O O Si Si O O O O O Si Si O O O O Si O Si O Si Hf O O Hf O O Hf Hf Hf O O Hf O O Hf O O O O O O Hf Hf O O Hf O O O O O O O O Hf O O Hf O O Hf Hf O O Hf O O O O O O Hf O Hf O O O Hf O O O Hf Hf Hf Hf O O O O O Hf Hf Na Na La O La O Na Na O O O O La La O O", "tags": "1110101010101110100110010101011000111110100101100001110011010011010000012111122211122211212122121112111211122212212212112221211112122121212122221111111111111111", "positions_angstrom": [[7.745, 2.27, 10.662], [4.588, 9.992, 10.149], [4.085, 7.892, 16.7], [4.388, 4.452, 6.178], [1.32, -0.043, 13.893], [7.135, 4.186, 6.11], [0.476, 2.758, 12.167], [8.097, 5.47, 6.486], [7.453, 2.111, 12.238], [2.338, 1.19, 5.922], [5.91, 0.73, 13.823], [5.652, 2.505, 7.555], [5.177, 8.489, 9.633], [7.482, 6.298, 10.186], [4.699, 7.525, 15.239], [0.326, 8.301, 8.547], [8.652, 7.938, 11.822], [5.387, 7.601, 8.155], [7.51, 8.94, 7.088], [4.949, 1.903, 11.661], [3.439, 7.117, 14.271], [2.685, 3.723, 7.89], [7.8, 0.941, 7.679], [0.233, 1.807, 10.917], [9.202, 10.196, 5.533], [5.959, 2.058, 12.917], [0.176, 9.542, 5.864], [2.438, 5.867, 14.724], [9.549, 5.746, 5.785], [4.036, 0.882, 10.785], [9.37, 8.18, 9.327], [5.148, 8.707, 5.893], [6.307, 1.23, 8.327], [0.181, 9.492, 7.479], [1.688, 10.146, 12.36], [5.796, 6.322, 15.137], [6.738, 8.68, 10.114], [4.037, 7.578, 10.376], [7.382, 5.048, 9.201], [5.132, 10.328, 6.15], [1.872, 6.203, 10.948], [1.743, 5.409, 5.95], [5.978, 4.854, 8.391], [9.184, 1.629, 10.428], [0.517, 6.892, 7.757], [0.517, 0.228, 11.334], [2.374, 7.658, 10.694], [0.481, 6.482, 6.183], [0.49, 7.967, 5.397], [2.345, 2.781, 5.464], [3.814, 0.568, 5.604], [7.944, 9.405, 14.015], [1.63, 8.494, 9.47], [2.087, 8.638, 11.991], [2.765, 4.144, 6.32], [6.256, 7.944, 6.825], [7.674, 3.778, 10.141], [7.014, 0.127, 16.099], [8.501, 5.274, 8.061], [6.619, 1.399, 9.868], [6.557, 0.323, 5.487], [7.849, 10.387, 6.418], [6.63, 10.032, 14.663], [2.925, 0.63, 11.941], [1.267, 0.123, 5.292], [0.994, 2.406, 9.607], [5.297, 0.058, 7.775], [2.272, 2.344, 8.635], [1.971, 1.234, 7.505], [5.749, 4.013, 7.001], [7.004, 6.656, 6.206], [8.134, 7.801, 10.332], [9.568, 1.813, 23.103], [4.425, -0.165, 18.987], [6.484, 3.588, 19.843], [0.127, 5.297, 19.426], [9.265, 5.192, 17.864], [3.17, 3.562, 23.53], [1.728, 7.06, 22.008], [4.319, 5.31, 23.096], [2.432, 3.61, 17.405], [6.504, 2.005, 17.832], [4.271, 7.22, 19.326], [9.566, 5.312, 23.112], [5.568, 5.311, 21.511], [5.61, 0.06, 23.477], [0.241, 1.959, 19.4], [1.476, 3.584, 19.812], [8.418, 7.063, 23.538], [6.721, 5.4, 17.882], [8.422, 0.069, 23.538], [1.175, 0.073, 19.802], [8.419, 3.561, 23.533], [4.317, 8.808, 23.102], [0.398, 8.703, 19.293], [0.318, 8.805, 21.526], [9.054, 1.599, 18.276], [8.029, 3.478, 18.178], [3.882, 4.887, 18.405], [0.361, 3.564, 23.476], [6.806, 7.042, 19.913], [0.976, 6.426, 15.14], [9.555, 7.105, 19.439], [2.846, 8.809, 21.714], [9.355, 9.303, 18.11], [1.668, 8.571, 17.732], [2.831, 6.784, 17.91], [8.097, 1.813, 21.714], [0.362, 0.062, 23.476], [6.983, 7.062, 22.005], [6.797, 8.634, 17.872], [3.17, 7.06, 23.529], [9.569, 8.812, 23.114], [5.468, 5.447, 19.426], [8.096, 8.814, 21.727], [2.842, 5.311, 21.713], [7.786, 0.062, 17.885], [0.325, 1.811, 21.521], [3.702, 2.297, 18.599], [6.845, 0.056, 19.804], [0.316, 5.315, 21.525], [2.849, 1.809, 21.72], [5.611, 3.567, 23.477], [5.342, 1.717, 19.398], [3.171, 0.058, 23.533], [5.558, 8.739, 19.414], [3.183, 5.324, 16.113], [3.383, 2.475, 15.991], [1.262, 1.879, 17.702], [6.984, 0.063, 22.01], [1.587, 7.002, 19.846], [8.095, 5.313, 21.724], [5.61, 7.057, 23.472], [8.153, 7.045, 17.965], [6.981, 3.564, 22.005], [9.854, 5.098, 15.749], [4.317, 1.81, 23.109], [1.311, 5.394, 17.816], [5.571, 1.817, 21.526], [8.077, 3.763, 16.19], [0.36, 7.063, 23.486], [5.571, 8.806, 21.52], [1.732, 3.56, 22.004], [1.733, 0.059, 22.006], [3.632, 5.106, 11.704], [0.321, 8.595, 15.404], [2.876, 0.301, 17.388], [9.433, 3.594, 19.715], [1.812, 2.5, 14.113], [3.507, 1.826, 9.568], [8.896, 10.197, 12.201], [0.36, 5.168, 12.227], [2.437, 4.712, 13.595], [8.823, 7.032, 16.089], [0.805, 3.672, 15.815], [5.472, 8.856, 14.684], [7.787, 7.046, 13.834], [5.625, 4.036, 15.835], [9.188, 5.295, 13.937], [5.6, 3.398, 13.692]]}, "run_times": ["melt and quench of 2 cells with the learned potential PET-MAD, 64 runs (160 atoms): 2,275 to 6,032 s each on 4 vCPUs (AMD EPYC, Intel Xeon).", "r²SCAN relaxation, 125 runs (160 atoms): 146 to 963 s each on 16 vCPUs (AMD EPYC, Intel Xeon).", "HSE06 single point, 4 runs (160 atoms): 442 to 851 s each on 16 vCPUs (AMD EPYC, Intel Xeon)."]}